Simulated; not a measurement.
{"formula": "Sc3PdO", "space_group": "Cmcm", "property": "optical response and colour of a metal", "method": {"name": "r²SCAN", "program": "dft", "known_error": "In our tests on 21 metals, its reflectance near 633 nm missed the measured one by 4 percentage points in the median, but by 19 to 28 in copper, TiN and AuAl₂, and in an earlier test by 38 in VN."}, "notes": ["The spectrum is that of independent particles, without local fields or spin–orbit coupling. The free electrons' damping isn't calculated, but taken as 0.1 eV. The transitions between bands are smeared by 0.1 eV, and their lifetimes, which would smooth peaks and dips, are left out.", "A reflectance is a flat surface's at normal incidence, and the colour is that of its mirror reflection in daylight. They and ε are means over polarisations. The film is free-standing and has that mean ε, and the sunlight is AM1.5G. The sphere is far smaller than the wavelength, and a value for a range is a mean over photon energy. The dip is the lowest clear local minimum from 390 to 750 nm, and its place is only rough.", "The lowest plasmon is taken as the first energy at which ε₁ rises through zero with an ε₂ under 2, or under 5 if that zero is sharp. The strongest peak of energy loss can lie far higher. Over 8 eV ε₁ often grazes zero, so the plasmon can be many eV wide, and another zero could have counted. Its energy hasn't been tested against measurement."], "caution": "The crystal's structure or ground state is in some doubt; see the notes after the results.", "values": {"unscreened_plasma_energy_of_free_electrons_eV": 2.71, "least_unscreened_plasma_energy_over_polarisations_eV": 1.78, "polarisation_of_plasmon_and_onset": "along c", "lowest_plasmon_eV": 8.6, "interband_onset_eV": null, "reflectance_percent": {"450 nm": 34, "550 nm": 49, "633 nm": 59, "650 nm": 58}, "permittivity_at_633_nm": {"ε1": -6.3, "ε2": 14}, "dip_in_reflectance": {"wavelength_nm": 390, "reflectance_percent": 26}, "interband_ε2": {"0.5 eV": 64, "0.75 eV": 28, "1 eV": 25, "1.25 eV": 26, "1.5 eV": 21, "2 eV": 13, "3 eV": 5.6, "5 eV": 7.3}, "plasmonic_quality_−ε1/ε2_at_633_nm": 0.45, "colour_CIELAB": {"L*": 76, "a*": 3, "b*": 18, "C*": 19}, "sunlight_absorbed_by_an_opaque_piece_percent": 47, "daylight_through_a_10_nm_film_percent": 43, "width_of_hyperbolic_range_eV": 0.0, "absorption_of_a_small_sphere_in_water_um2_per_um3": {"400 to 700 nm": 27, "700 to 1350 nm": 5.9}, "mean_interband_ε2_from_800_to_2500_nm": 29}, "structure": {"cell": {"a": 3.342, "b": 11.572, "c": 8.548}, "sites": [["Sc", "4c", 0, 0.0527, 0.25], ["Sc", "8f", 0, 0.3723, 0.0599], ["Pd", "4c", 0, 0.7479, 0.25], ["O", "4a", 0, 0, 0]], "relaxed_in": "r²SCAN", "starting_structure": "a calculated one from the Alexandria database"}, "ground_state": {"method": "r²SCAN", "program": "dft", "energy_above_hull_meV_per_atom": 44, "magnetic_order": "none"}, "notes_on_the_results": {"notes": ["The free electrons' plasma energy is 2.71 eV (3.0 along a, 1.8 along b and 3.1 along c). The plasmon is given for light polarised along c, where the crystal conducts best. That polarisation's ε₁ first rises through zero at 2.79 eV, but with an ε₂ of 5.5 that is too damped to count as a plasmon. The lowest zero that is sharp, or has little loss, is the plasmon at 8.60 eV.", "Up to 8 eV, the mean ε₂ of the transitions between bands has a local peak of 9.2 at 4.1 eV. For light polarised along c, the ε₂ of the transitions between bands is already over 1 at 0.3 eV, the lowest energy that is looked at, so no onset is given. A clear window, in which it stays under 1 just above the plasmon, is looked for only where the plasmon lies under 5 eV.", "At 633 nm, depending on the polarisation, it reflects 61% along a, 55% along b and 61% along c, a contrast of 6 points.", "Between 0.5 and 5 eV, a small sphere of it in water absorbs with its most prominent peak at 2.80 eV, where its cross-section for each volume is 35 μm² per μm³ and ε is −0.72 + 6.1i for the polarisation that absorbs most. By 5 eV that cross-section has risen further, to 65. The sphere's plasmon needs ε₁ near −3.5 and a small ε₂.", "From 0.56 eV to 1.75 eV, ε₁ is negative for one polarisation and positive for another, and that is the widest of several such stretches. But to count as hyperbolic it has to be larger in size than ε₂ in both, and no such range is 0.05 eV wide. Within that stretch it comes nearest at 0.77 eV, where ε is −18 + 29i along a, 9.4 + 14i along b and −22 + 41i along c.", "The remaining notes are on the crystal's structure and ground state.", "The crystal lies 44 meV per atom above another structure of this formula, one built by analogy with a form of Sc₃AgO, in space group I4/mcm."]}, "run_times": {"this_property": ["r²SCAN single point with independent-particle optics (10 atoms, 432 k-points, 216-point k-mesh for the optics, 149 bands, k·p interpolation between the k-points): 1.9 min on 4 vCPUs (AMD EPYC)."]}}